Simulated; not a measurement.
{"formula": "Mg2CoGa8", "space_group": "P4/mmm", "property": "plasma frequency and Fermi velocity", "method": {"name": "r²SCAN", "program": "The DFT code and BoltzTraP2 26.3.1", "known_error": "In our tests on 28 metals, its plasma frequencies missed the measured ones by 13% in the median and were mostly too high, most of all in the magnets Fe and FeSn, at 1.7 and 2.6 times the measured."}, "notes": ["BoltzTraP2 interpolated the bands from 702 irreducible k-points. The sums over the Fermi surface are at 300 K, without spin–orbit coupling. The plasma frequency is Drude's, unscreened. All electrons are taken to have one mean free path λ, which isn't calculated. Correlations that make electrons heavier are left out.", "The remaining notes are on the crystal's structure and ground state.", "r²SCAN puts the magnetic metals Cr, Fe and Co too low in energy beside many of their compounds, so one that has been made can seem unstable, most of all where that element is among its competing phases."], "values": {"plasma_frequency_eV": 6.23, "rms_fermi_velocity_1e5_m_per_s": 8.46, "resistivity_times_mean_free_path_1e-16_ohm_m2": 11.7, "lowest_plasma_frequency_eV": 5.32, "highest_plasma_frequency_eV": 6.64, "resistivity_times_mean_free_path_along_best_axis_1e-16_ohm_m2": 10.8, "resistivity_times_mean_free_path_along_worst_axis_1e-16_ohm_m2": 14.2}, "structure": {"cell": {"a": 4.106, "c": 10.839}, "sites": [["Mg", "2g", 0, 0, 0.3058], ["Co", "1a", 0, 0, 0], ["Ga", "2e", 0, 0.5, 0.5], ["Ga", "2h", 0.5, 0.5, 0.3039], ["Ga", "4i", 0, 0.5, 0.1204]], "relaxed_in": "r²SCAN", "starting_structure": "a calculated one from the Alexandria database"}, "ground_state": {"method": "r²SCAN", "program": "dft", "energy_above_hull_meV_per_atom": 76, "magnetic_order": "none"}, "notes_on_the_results": {"notes": ["The plasma frequency is 6.64 eV in the ab plane and 5.32 along c, with a root mean square of 6.23. On their own k-mesh, these sums have 0.34 states per eV and atom at the Fermi level.", "The resistivity times λ is 10.8 × 10⁻¹⁶ Ω m² in the ab plane and 14.2 along c, with a harmonic mean of 11.7."]}, "run_times": {"this_property": ["r²SCAN single point with band energies (11 atoms, 256 k-points, bands at 50 k-points): 16 s on 4 vCPUs (AMD EPYC).", "r²SCAN single point with band energies, 6 runs (11 atoms, 256 k-points): from 11 s (bands at 126 k-points) to 20 s (bands at 702 k-points) on 16 vCPUs (AMD EPYC), summing to 92 s.", "BoltzTraP2, band interpolation and Boltzmann transport, 4 runs (11 atoms): from 14 s (8 bands, 50 irreducible k-points) to 22 s (9 bands, 702 irreducible k-points) on 4 vCPUs (AMD EPYC), summing to 76 s.", "Together these used 31 vCPU-minutes."]}}